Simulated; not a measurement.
{"formula": "Hf2Ni4AlSi3", "space_group": "P-4m2", "property": "orbital make-up of the electronic states", "method": {"name": "r²SCAN, with Löwdin's projections of the states", "program": "our DFT code", "known_error": "In our tests on 61 crystals, our DFT code and VASP agreed within 0.05 eV on a centre and 1 point on a share nine times in ten, but another choice of orbitals often changes a share by 10 to 60% of itself, and typically moves a centre by 0.1 eV, or by 0.3 for an early metal's d and 0.7 for a metal's p."}, "notes": ["Our DFT code projects the states on free atoms' orbitals, made orthogonal by Löwdin's method, and our own script averages over energy, so counts and shares are approximate.", "A shell's centre is the mean energy of the middle 80% of its filled states, over all its element's atoms, and its marks are the means around their 10% and 90% points. Its count includes its share of the bonds, so a formally empty shell has one too.", "Energies are from the Fermi level, and states are counted down to −12 eV, or −17 for Hf 5d, Al 3p and Si 3p. A shell may have gaps between its marks, so its centre is a mean and needn't be a level. Weight in a distant band can pull a mark far out, and the centre too.", "Densities of states are of both spins, and are converged to about 5%, except beside narrow peaks and in dips. Those at the Fermi level are averaged over about 0.1 eV, so beside a steep edge they take in its tail.", "The rest of the states lies in shells that aren't named, such as most elements' outer s, or in no orbital, as between the atoms. Most metals' empty p shells aren't projected on, so their neighbours' counts and shares take in part of that weight.", "These states are calculated without spin–orbit coupling, which would split Hf 5d."], "values": {"filled_shells": {"Hf 5d": {"electrons_per_atom": 3.1, "centre_eV": -2.76, "lower_mark_eV": -7.2, "upper_mark_eV": -0.4}, "Ni 3d": {"electrons_per_atom": 8.9, "centre_eV": -2.55, "lower_mark_eV": -4.2, "upper_mark_eV": -1.1}, "Al 3p": {"electrons_per_atom": 2.4, "centre_eV": -4.34, "lower_mark_eV": -9.9, "upper_mark_eV": -0.8}, "Si 3p": {"electrons_per_atom": 3.1, "centre_eV": -4.08, "lower_mark_eV": -6.7, "upper_mark_eV": -1.0}}, "states_at_the_fermi_level_per_eV_per_atom": 0.48, "mean_states_per_eV_per_atom_in_ranges_from_the_fermi_level": {"−1.5 to 0 eV": 0.66, "−0.3 to 0 eV": 0.69, "0 to 0.3 eV": 0.38, "0 to 1.5 eV": 0.32}, "shares_at_the_fermi_level_percent": {"Ni 3d": 43, "Hf 5d": 29, "Si 3p": 16, "Al 3p": 4, "the rest": 8}, "states_at_the_fermi_level_per_eV_per_atom_of_its_element": {"Hf 5d": 0.69, "Ni 3d": 0.52, "Al 3p": 0.17, "Si 3p": 0.26}}, "structure": {"cell": {"a": 3.744, "c": 9.678}, "sites": [["Hf", "2g", 0, 0.5, 0.2415], ["Ni", "1a", 0, 0, 0], ["Ni", "1b", 0.5, 0.5, 0], ["Ni", "2g", 0, 0.5, 0.6412], ["Al", "1c", 0.5, 0.5, 0.5], ["Si", "1d", 0, 0, 0.5], ["Si", "2g", 0, 0.5, 0.8661]], "relaxed_in": "r²SCAN", "starting_structure": "a calculated one from the Alexandria database"}, "ground_state": {"method": "r²SCAN", "program": "our DFT code", "energy_above_hull_meV_per_atom": 56, "magnetic_order": "none"}, "notes_on_the_results": {"notes": ["Within 1.5 eV of the Fermi level the density of states, per eV and atom and averaged over about 0.1 eV, is highest (0.83) at the lower end of that range. Within 1.5 eV of the Fermi level it is lowest (0.14) at the upper end of that range."]}, "run_times": {"this_property": ["Our DFT code, r²SCAN single point with density of states (10 atoms, 400 k-points, 2,268-point k-mesh for the density of states): 30 s on 16 vCPUs (AMD EPYC)."]}}